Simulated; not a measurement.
{"formula": "TiMnRh2", "space_group": "Fm-3m", "property": "plasma frequency and Fermi velocity", "method": {"name": "r²SCAN", "program": "The DFT code and BoltzTraP2 26.3.1", "known_error": "In our tests on 28 metals, its plasma frequencies missed the measured ones by 13% in the median and were mostly too high, most of all in the magnets Fe and FeSn, at 1.7 and 2.6 times the measured."}, "notes": ["BoltzTraP2 interpolated the bands from 752 irreducible k-points. The sums over the Fermi surface are at 300 K, without spin–orbit coupling. The plasma frequency is Drude's, unscreened. All electrons are taken to have one mean free path λ, which isn't calculated. Correlations that make electrons heavier are left out.", "These are the figures of the magnetic order that is given, and can change much with that order.", "The remaining notes are on the crystal's structure and ground state.", "r²SCAN can give a metal moments that are too large, or that the real one lacks, and can choose the wrong order."], "structure": {"cell": {"a": 6.12}, "sites": [["Ti", "4a", 0, 0, 0], ["Mn", "4b", 0.5, 0.5, 0.5], ["Rh", "8c", 0.25, 0.25, 0.25]], "relaxed_in": "r²SCAN", "starting_structure": "a calculated one from the Open Quantum Materials Database"}, "values": {"plasma_frequency_eV": 3.2, "rms_fermi_velocity_1e5_m_per_s": 4.36, "resistivity_times_mean_free_path_1e-16_ohm_m2": 22.7, "spin_polarisation_of_current_percent": 43}, "ground_state": {"method": "r²SCAN", "program": "dft", "energy_above_hull_meV_per_atom": 0, "magnetic_order": "ferromagnetic"}, "notes_on_the_results": {"notes": ["The mean plasma frequency is 2.71 eV for the majority spin and 1.71 eV for the minority spin, which add in squares. In these sums the two spins have 0.19 and 0.11 states per eV and atom, with root-mean-square velocities of 4.66 and 3.80 × 10⁵ m/s. With one relaxation time, the current's spin polarisation is 43%, in favour of the majority spin."]}, "run_times": {"this_property": ["r²SCAN single point with band energies, 6 runs (4 atoms, 15×15×15 k-mesh, spin-polarised): from 11 s (bands at 120 k-points) to 27 s (bands at 320 k-points) on 4 vCPUs (AMD EPYC), summing to 1.8 min.", "r²SCAN single point with band energies (4 atoms, 15×15×15 k-mesh, bands at 752 k-points, spin-polarised): 11 s on 16 vCPUs (AMD EPYC).", "BoltzTraP2, band interpolation and Boltzmann transport, 4 runs (4 atoms): from 7 s (6 bands, 56 irreducible k-points) to 15 s (7 bands, 752 irreducible k-points) on 4 vCPUs (Intel Xeon), summing to 45 s.", "Together these used 13 vCPU-minutes."]}}